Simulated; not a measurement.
{"material": "amorphous Al₀.₇Y₀.₃O₁.₀₉N₀.₂₇ on GaN", "family": "amorphous insulators on GaN and silicon carbide", "design": {"channel": "GaN", "host": "Al", "guest": "Y", "share": 0.3, "nitrogen": 0.2}, "what": "one cell of amorphous Al₀.₇Y₀.₃O₁.₀₉N₀.₂₇", "formula": "Al35Y15N14O54", "method": "Quenched from the melt with the learned potential PET-MAD, which also gave the vibrations, and relaxed with its cell in r²SCAN (our DFT code). The gap with vibrations is from one snapshot, so its difference from the gap at rest is noisy. A gap is at Γ. It passes over one filled level for every 20 anions, and up to as many empty ones that are spread over fewer than ten atoms. The optical permittivity is from r²SCAN in VASP.", "check_against_measurements": {"summary": "Barriers for holes were compared with 18 photoemission values from three groups, mostly of simple oxides on GaN. A change of insulator within one group's values was 0.63 eV off, against 1.03 eV for predicting no change, but among the metal oxides alone it was hardly better than predicting no change. Barriers for electrons failed the same check (1.6 eV off, no better than no change), and oxynitrides, the interface's own dipole and the other properties are unchecked.", "properties": {"barrier for holes": {"bar": "missed, with an error in a change of 0.63 eV, where 0.5 was allowed and predicting no change gives 1.03", "least_change_taken_as_resolved": "0.65 eV"}}, "failed": {"barrier for electrons": "an error in a change of 1.63 eV, against a bar of 0.50 and 1.60 for predicting no change"}}, "known_limit": "Against 12 measured cases on GaN and SiC, ten of this method's conduction edges were within about 0.8 eV, as often high as low. MgO's was about 3 eV too low, and that of an oxide of Al and Ti 1.5 eV too high. So a change in the barrier for electrons between insulators was no better than predicting none.", "caveats": ["By our own rule, a cell is partly crystallised if its cations' strongest Bragg peak is over half a perfect crystal's. Glassy ones have 0.15 to 0.4 of it, and some lie between.", "The hybrid's gaps of these glasses can miss those of real films by about 2 eV either way. Silica's is 9.9 eV against a measured 8.9 (Afanas'ev and Stesmans, 2000), and MgO's barriers on GaN are 2.3 eV for holes and 0.1 for electrons, against a measured 1.2 and 2.8 (Supardan and colleagues, 2019)."], "quench_ps": 13.8, "partly_crystallised": false, "gap_ev": {"r2scan": 3.293, "hse06": 4.155, "dielectric_dependent_pbe0": 5.282, "dielectric_dependent_pbe0_with_vibrations": 5.317}, "cations": {"Al": {"anions_around": 4.171, "median_bond_angstrom": 1.814}, "Y": {"anions_around": 6.267, "median_bond_angstrom": 2.324}}, "largest_force_left_ev_angstrom": 0.042, "structure_from_learned_potential": {"lattice_angstrom": [[11.583, 0.0, 0.0], [0.0, 11.583, 0.0], [0.0, 0.0, 11.583]], "sites_fractional": [["O", 0.3698, 0.2008, 0.9682], ["Al", 0.2963, 0.644, 0.995], ["O", 0.4957, 0.6529, 0.3086], ["O", 0.0081, 0.0805, 0.0681], ["Al", 0.1217, 0.0605, 0.4267], ["O", 0.6235, 0.8471, 0.127], ["Al", 0.6289, 0.0064, 0.1201], ["Y", 0.7693, 0.3751, 0.1889], ["O", 0.4853, 0.8606, 0.9237], ["Al", 0.1108, 0.017, 0.1612], ["O", 0.5051, 0.4017, 0.8466], ["O", 0.6648, 0.2215, 0.8574], ["N", 0.3496, 0.4911, 0.013], ["Y", 0.182, 0.1807, 0.9358], ["O", 0.4092, 0.4179, 0.4678], ["O", 0.6903, 0.3332, 0.6527], ["O", 0.1492, 0.6623, 0.0462], ["O", 0.2516, 0.2773, 0.5916], ["Al", 0.2353, 0.8285, 0.5731], ["Al", 0.7198, 0.0747, 0.8468], ["O", 0.8461, 0.8773, 0.4148], ["O", 0.8667, 0.2382, 0.2948], ["O", 0.0361, 0.0619, 0.2947], ["O", 0.529, 0.8118, 0.7029], ["O", 0.4928, 0.0014, 0.5339], ["Al", 0.4046, 0.5196, 0.8414], ["Y", 0.9897, 0.193, 0.7062], ["Y", 0.5024, 0.027, 0.3398], ["Al", 0.3849, 0.3428, 0.6024], ["Al", 0.1537, 0.3043, 0.476], ["O", 0.8919, 0.5468, 0.6345], ["Al", 0.364, 0.6927, 0.2356], ["N", 0.8803, 0.0858, 0.8311], ["Al", 0.4727, 0.7726, 0.408], ["Al", 0.8538, 0.2889, 0.4478], ["O", 0.5277, 0.207, 0.4032], ["N", 0.2237, 0.1237, 0.1352], ["Al", 0.7232, 0.7968, 0.4557], ["O", 0.159, 0.8801, 0.2086], ["Y", 0.0816, 0.7065, 0.2301], ["N", 0.3713, 0.7576, 0.5209], ["N", 0.3262, 0.6646, 0.8372], ["O", 0.9511, 0.6265, 0.9111], ["Al", 0.7678, 0.3126, 0.9351], ["O", 0.0984, 0.036, 0.7962], ["Y", 0.0248, 0.2485, 0.1855], ["O", 0.9541, 0.8756, 0.9498], ["Al", 0.4307, 0.892, 0.6201], ["N", 0.6714, 0.4074, 0.0193], ["Al", 0.9679, 0.9488, 0.8147], ["Al", 0.9688, 0.4663, 0.5315], ["O", 0.7367, 0.8217, 0.8319], ["O", 0.5329, 0.6156, 0.8698], ["O", 0.066, 0.172, 0.5113], ["N", 0.1432, 0.9014, 0.4587], ["Al", 0.6291, 0.5798, 0.3002], ["Al", 0.6687, 0.8691, 0.7088], ["O", 0.131, 0.5318, 0.7827], ["O", 0.1176, 0.3053, 0.7922], ["O", 0.7372, 0.641, 0.9944], ["O", 0.7663, 0.5742, 0.2186], ["O", 0.1237, 0.3395, 0.0472], ["Al", 0.3529, 0.0694, 0.0481], ["Y", 0.0262, 0.4465, 0.9181], ["O", 0.2623, 0.9957, 0.9485], ["N", 0.2452, 0.6061, 0.2869], ["O", 0.5966, 0.8544, 0.4004], ["Y", 0.9822, 0.7977, 0.5269], ["Y", 0.8374, 0.6789, 0.7622], ["O", 0.3361, 0.4568, 0.6994], ["Al", 0.4654, 0.7488, 0.8298], ["Al", 0.2456, 0.9093, 0.3336], ["Al", 0.8091, 0.4196, 0.698], ["N", 0.7317, 0.0282, 0.0038], ["N", 0.8757, 0.4387, 0.4018], ["O", 0.3776, 0.8408, 0.3014], ["Y", 0.8364, 0.0512, 0.3413], ["O", 0.9704, 0.6656, 0.3811], ["O", 0.7156, 0.6489, 0.41], ["Al", 0.847, 0.5822, 0.3577], ["Al", 0.6535, 0.537, 0.9196], ["O", 0.6733, 0.0547, 0.257], ["Al", 0.1862, 0.6746, 0.7642], ["Y", 0.4762, 0.344, 0.0257], ["O", 0.2741, 0.0651, 0.3591], ["N", 0.1241, 0.4502, 0.5408], ["O", 0.6616, 0.0211, 0.7166], ["Y", 0.7721, 0.8282, 0.0107], ["O", 0.7439, 0.7875, 0.604], ["N", 0.1665, 0.2997, 0.3168], ["O", 0.4849, 0.2511, 0.6647], ["O", 0.8512, 0.2428, 0.0447], ["O", 0.5979, 0.4303, 0.2939], ["O", 0.9325, 0.724, 0.1123], ["O", 0.3901, 0.3058, 0.2296], ["Al", 0.1821, 0.4128, 0.6927], ["Al", 0.0355, 0.7435, 0.9667], ["Al", 0.8544, 0.596, 0.0782], ["Al", 0.2141, 0.9309, 0.8204], ["N", 0.2946, 0.9082, 0.692], ["O", 0.9514, 0.8481, 0.7014], ["O", 0.3809, 0.7354, 0.0929], ["O", 0.1331, 0.7941, 0.8499], ["N", 0.4679, 0.0085, 0.1315], ["O", 0.924, 0.463, 0.0985], ["O", 0.7874, 0.1557, 0.4886], ["Al", 0.5852, 0.313, 0.7593], ["Al", 0.8762, 0.0971, 0.9943], ["O", 0.7318, 0.52, 0.7893], ["O", 0.8768, 0.3517, 0.8279], ["Al", 0.2744, 0.197, 0.2636], ["Y", 0.2419, 0.4391, 0.1707], ["Al", 0.4841, 0.3433, 0.3534], ["Al", 0.4798, 0.8548, 0.0698], ["Y", 0.6131, 0.1478, 0.5714], ["Y", 0.2749, 0.574, 0.4842], ["O", 0.1546, 0.7025, 0.6117], ["O", 0.9096, 0.3294, 0.5947]]}, "structure_after_r2scan": {"lattice_angstrom": [[11.774, -0.183, -0.026], [-0.183, 11.458, 0.171], [-0.026, 0.171, 11.407]], "sites_fractional": [["O", 0.3711, 0.2076, 0.9657], ["Al", 0.2975, 0.6445, 0.9953], ["O", 0.4961, 0.6602, 0.3095], ["O", 0.0177, 0.0857, 0.0574], ["Al", 0.1195, 0.056, 0.4235], ["O", 0.622, 0.8441, 0.1278], ["Al", 0.6349, 0.0059, 0.1191], ["Y", 0.7661, 0.3767, 0.1989], ["O", 0.4902, 0.8663, 0.9187], ["Al", 0.1118, 0.0183, 0.1583], ["O", 0.5113, 0.4068, 0.8497], ["O", 0.666, 0.2184, 0.8584], ["N", 0.3528, 0.4917, 0.0144], ["Y", 0.1844, 0.1812, 0.9369], ["O", 0.4073, 0.416, 0.4695], ["O", 0.6886, 0.332, 0.6491], ["O", 0.1524, 0.6539, 0.0486], ["O", 0.2453, 0.2774, 0.595], ["Al", 0.2343, 0.8284, 0.5707], ["Al", 0.7228, 0.0718, 0.8453], ["O", 0.8486, 0.8738, 0.4191], ["O", 0.8689, 0.24, 0.3007], ["O", 0.0337, 0.0602, 0.2896], ["O", 0.5259, 0.8131, 0.6992], ["O", 0.4881, 0.0067, 0.5296], ["Al", 0.4054, 0.52, 0.845], ["Y", 0.9927, 0.1874, 0.6998], ["Y", 0.5063, 0.0341, 0.3359], ["Al", 0.3802, 0.34, 0.6079], ["Al", 0.1501, 0.3032, 0.4749], ["O", 0.8941, 0.5516, 0.6346], ["Al", 0.3646, 0.6982, 0.2382], ["N", 0.8811, 0.0824, 0.8257], ["Al", 0.4745, 0.7779, 0.4106], ["Al", 0.8481, 0.2895, 0.4524], ["O", 0.5343, 0.2133, 0.3993], ["N", 0.2316, 0.1197, 0.1342], ["Al", 0.7224, 0.7963, 0.4594], ["O", 0.1599, 0.8799, 0.2064], ["Y", 0.0853, 0.7016, 0.2343], ["N", 0.3684, 0.7606, 0.5209], ["N", 0.3289, 0.6654, 0.8364], ["O", 0.9528, 0.6178, 0.9167], ["Al", 0.7663, 0.3102, 0.9398], ["O", 0.0971, 0.033, 0.7931], ["Y", 0.0179, 0.2532, 0.1833], ["O", 0.9556, 0.8687, 0.9497], ["Al", 0.4271, 0.8951, 0.6194], ["N", 0.6729, 0.4028, 0.0238], ["Al", 0.966, 0.9458, 0.8134], ["Al", 0.9659, 0.4718, 0.528], ["O", 0.738, 0.8275, 0.8347], ["O", 0.5348, 0.6193, 0.872], ["O", 0.063, 0.1643, 0.5093], ["N", 0.1413, 0.8954, 0.4546], ["Al", 0.6269, 0.5885, 0.2929], ["Al", 0.6656, 0.8685, 0.7095], ["O", 0.1332, 0.5291, 0.7845], ["O", 0.1117, 0.3027, 0.7935], ["O", 0.7462, 0.6357, 0.9802], ["O", 0.7639, 0.5793, 0.212], ["O", 0.1257, 0.3402, 0.0471], ["Al", 0.3564, 0.0709, 0.0452], ["Y", 0.0244, 0.44, 0.9174], ["O", 0.2658, 0.9971, 0.9442], ["N", 0.2473, 0.6067, 0.2913], ["O", 0.5993, 0.8596, 0.4064], ["Y", 0.9843, 0.7888, 0.5296], ["Y", 0.8307, 0.6785, 0.7693], ["O", 0.3337, 0.4553, 0.7023], ["Al", 0.4668, 0.7504, 0.8307], ["Al", 0.2473, 0.9112, 0.3318], ["Al", 0.808, 0.4195, 0.6962], ["N", 0.7409, 0.0243, 0.0054], ["N", 0.8638, 0.4408, 0.4017], ["O", 0.3793, 0.848, 0.3013], ["Y", 0.8362, 0.0512, 0.347], ["O", 0.9697, 0.6605, 0.3834], ["O", 0.7144, 0.6522, 0.405], ["Al", 0.8411, 0.5863, 0.3533], ["Al", 0.6493, 0.5303, 0.915], ["O", 0.6772, 0.0563, 0.2569], ["Al", 0.1887, 0.674, 0.7662], ["Y", 0.4763, 0.3448, 0.0362], ["O", 0.2706, 0.0678, 0.3626], ["N", 0.1191, 0.4487, 0.5388], ["O", 0.6604, 0.0214, 0.715], ["Y", 0.7736, 0.8242, 0.017], ["O", 0.7368, 0.7822, 0.6098], ["N", 0.1649, 0.2997, 0.3138], ["O", 0.482, 0.2525, 0.6704], ["O", 0.8559, 0.2396, 0.0447], ["O", 0.5908, 0.4385, 0.288], ["O", 0.9404, 0.717, 0.1138], ["O", 0.3879, 0.3071, 0.2319], ["Al", 0.179, 0.4116, 0.6932], ["Al", 0.0378, 0.7384, 0.9695], ["Al", 0.8623, 0.5897, 0.0675], ["Al", 0.2124, 0.9322, 0.8176], ["N", 0.2924, 0.9107, 0.6889], ["O", 0.9499, 0.8432, 0.7019], ["O", 0.3808, 0.7389, 0.0919], ["O", 0.1353, 0.7902, 0.8522], ["N", 0.4768, 0.0136, 0.1241], ["O", 0.925, 0.4565, 0.1078], ["O", 0.7827, 0.1526, 0.4935], ["Al", 0.5862, 0.3154, 0.7618], ["Al", 0.8826, 0.0974, 0.99], ["O", 0.7236, 0.5152, 0.7818], ["O", 0.8714, 0.3565, 0.8308], ["Al", 0.2705, 0.1984, 0.263], ["Y", 0.2411, 0.4425, 0.171], ["Al", 0.4818, 0.3482, 0.3543], ["Al", 0.4824, 0.8589, 0.0663], ["Y", 0.6094, 0.1534, 0.5738], ["Y", 0.2776, 0.5741, 0.4895], ["O", 0.1553, 0.6995, 0.6123], ["O", 0.9082, 0.3303, 0.5958]]}, "run_times": ["r²SCAN and HSE06 on the channel's crystal in our DFT code (4 atoms): 11 s on 16 vCPUs (Intel Xeon).", "melt, quench and vibrations of the glass with PET-MAD, 6 runs (118 atoms): 1,115 to 1,264 s each on 4 vCPUs (Intel Xeon).", "r²SCAN relaxation of the glass in our DFT code, 6 runs (118 atoms): 129 to 328 s each on 16 vCPUs (AMD EPYC, Intel Xeon).", "levels of the glass in our DFT code, once with HSE06 and twice with dielectric-dependent PBE0, 6 runs (118 atoms): 166 to 237 s each on 16 vCPUs (AMD EPYC).", "melt and quench of the insulator on the channel with PET-MAD, 10 runs (301 atoms): 1,020 to 1,540 s each on 16 vCPUs (AMD EPYC, Intel Xeon).", "r²SCAN relaxation of the stack in our DFT code, 10 runs (391 atoms): 407 to 665 s each on 16 vCPUs (AMD EPYC)."]}